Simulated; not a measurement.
{"formula": "La3YMg2", "space_group": "P2/m", "property": "relaxed structure and formation energy", "method": {"name": "r²SCAN", "program": "dft", "known_error": "On alloys and other crystals with few anions or none in our tests, it missed measured formation enthalpies by 0.05 eV per atom and volumes by 1.5% on average. Its competing phases and elements may have used any of our builds. Put on one zero, their energies agreed within 0.13 meV per atom in nine of ten, but about one magnetic run in fifty ended in another state."}, "notes": ["DFT took every step of the relaxation. No distortion of lower symmetry was looked for, except any that an order of spins or orbitals brings, so the crystal may be unstable against one.", "The hull is built from a list of measured and predicted phases of these elements, in the same method. Most of those were relaxed by a learned potential and then loosely by DFT, which in a few left the potential's cell as it was.", "In our tests the cohesive energies of 22 transition metals missed by 0.4 eV per atom on average, and a compound carries its elements' errors in proportion.", "The states at the Fermi level are averaged over about 0.1 eV.", "A label such as La1 counts that element's sites, in the structure's order.", "The formation energy is relative to double hcp La, hcp Y (ferromagnetic in r²SCAN, unlike the real metal; the moments lower that metal by about 40 meV per Y atom) and hcp Mg.", "Our list of phases has no other structure of this formula, so none was compared."], "caution": "Some of these results are doubtful; see the notes after them.", "values": {"formation_energy_eV_per_atom": -0.057, "energy_above_hull_meV_per_atom": 30, "cohesive_energy_eV_per_atom": 3.28, "band_gap_eV": 0.0, "states_at_fermi_level_per_eV_per_atom": 1.08, "unenhanced_sommerfeld_coefficient_mJ_per_K2_per_mol_of_atoms": 2.54, "density_g_per_cm3": 4.61, "volume_Å3_per_atom": 33.26, "magnetic_order": "antiferromagnetic", "kind_of_order_is_decided_in_this_method": true, "net_moment_μB_per_formula_unit": 0.0, "dimensions_of_bonding": 3, "is_polar": false, "nearest_neighbours_Å": {"La–Mg": 3.41, "Y–Y": 3.62}, "neighbours": {"La1": "4 Mg (2 at 3.41 and 2 at 3.44 Å), 4 Y (2 at 3.69 and 2 at 3.70 Å) and 4 La (2 at 3.89, 1 at 3.91 and 1 at 4.08 Å)", "La2": "8 Mg at 3.41 to 3.48 Å and 4 La (1 at 3.78, 1 at 3.87 and 2 at 3.89 Å)", "La3": "4 Mg (2 at 3.46 and 2 at 3.49 Å), 4 Y (2 at 3.66 and 2 at 3.67 Å) and 5 La at 3.78 to 4.08 Å", "Y": "4 Y (1 at 3.62, 2 at 3.89 and 1 at 4.35 Å), 8 La at 3.66 to 3.70 Å and 1 Mg at 4.32 Å", "Mg1": "8 La at 3.41 to 3.49 Å and 1 Mg at 3.65 Å", "Mg2": "8 La at 3.41 to 3.48 Å and 1 Mg at 3.65 Å"}, "lowest_mixture_of_other_formulas": [{"formula": "LaMg", "space_group": "Pm-3m", "share_of_atoms": 0.556, "formation_energy_eV_per_atom": -0.125, "structure_is_from": "the Materials Project"}, {"formula": "La4Mg", "space_group": "I4/mmm", "share_of_atoms": 0.278, "formation_energy_eV_per_atom": -0.065, "structure_is_from": "the Materials Project"}, {"formula": "Y", "share_of_atoms": 0.167}], "energy_above_that_mixture_meV_per_atom": 30}, "structure": {"cell": {"a": 7.973, "b": 3.893, "c": 13.449, "beta": 107.02}, "sites": [["La", "2m", 0.0826, 0, 0.176], ["La", "2m", 0.2623, 0, 0.5094], ["La", "2m", 0.397, 0, 0.8036], ["Y", "2n", 0.2744, 0.5, 0.003], ["Mg", "2n", 0.0546, 0.5, 0.6513], ["Mg", "2n", 0.3973, 0.5, 0.3381]], "relaxed_in": "r²SCAN", "before_relaxation": {"source": "a calculated one from the Alexandria database", "space_group": "P4/mmm", "cell": {"a": 3.911, "c": 12.802}, "sites": [["La", "1a", 0, 0, 0], ["La", "2g", 0, 0, 0.312], ["Y", "1d", 0.5, 0.5, 0.5], ["Mg", "2h", 0.5, 0.5, 0.1569]]}}, "notes_on_the_results": {"notes": ["The crystal's relaxation began in space group P4/mmm with 6 atoms in the primitive cell, and didn't keep that symmetry.", "Started from a learned potential's guess instead, DFT relaxes the crystal into another form, which isn't clearly lower.", "DFT often gives a metal weak moments that the real one lacks, so this one's may not be real."]}, "run_times": {"relaxation_and_ground_state": ["The learned potential PET-MAD, first guess at the structure, which DFT may not use (6 atoms): 13 s on 4 vCPUs (AMD EPYC).", "r²SCAN single point, 24 runs: from 9 s (6 atoms, 294 k-points, light settings) to 80 s (6 atoms, 486 k-points, spin-polarised) on 4 vCPUs (AMD EPYC), summing to 11 min.", "r²SCAN single point, 16 runs (spin-polarised): from 11 s (12 atoms, 147 k-points, light settings) to 3.6 min (24 atoms, 200 k-points) on 16 vCPUs, summing to 10 min.", "r²SCAN relaxation, 3 runs (6 atoms): from 10 s (196 k-points, 2 steps) to 26 s (100 k-points, spin-polarised, 3 steps) on 4 vCPUs (AMD EPYC), summing to 52 s.", "r²SCAN relaxation, 3 runs (spin-polarised): from 16 s (6 atoms, 196 k-points, 5 steps) to 11 min (24 atoms, 200 k-points, 8 steps) on 16 vCPUs (AMD EPYC), summing to 12 min.", "r²SCAN single point with band energies, 2 runs (24 atoms, 200 k-points, bands at 105 k-points, spin-polarised): 5.1 to 7.3 min each on 16 vCPUs (AMD EPYC).", "Together these used 10 vCPU-hours."]}}